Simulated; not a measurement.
{"formula": "CaPt4Ge2", "space_group": "P4_2/mnm", "property": "Bader charges", "method": {"name": "r²SCAN, with Bader's analysis of the density", "program": "our DFT code", "known_error": "In our tests on over 100 crystals, our DFT code's and VASP's mean charges of an element differed by 0.01 e in the median, and by about 0.3 e at most, in perchlorates, where our DFT code's match a calculation with all the electrons."}, "notes": ["A Bader charge is not an oxidation state: in a salt it's usually smaller, and in an alloy it also counts how the atoms share the space.", "Our own script averages the atoms' charges, and gives any maximum of the density on a bond between two like atoms of a non-metal or metalloid to those atoms.", "Electrons between the atoms, as in an electride, count as an atom's unless the density has a maximum there.", "The values leave out spin–orbit coupling."], "structure": {"cell": {"a": 7.854, "c": 3.916}, "sites": [["Ca", "2a", 0, 0, 0], ["Pt", "8i", 0.1737, 0.5761, 0], ["Ge", "4f", 0.2733, 0.2733, 0]], "relaxed_in": "r²SCAN", "starting_structure": "a calculated one from the Alexandria database"}, "values": {"mean_charges_e": {"Ca": 1.45, "Pt": -0.61, "Ge": 0.5}, "mean_basin_volumes_Å3": {"Ca": 13.0, "Pt": 20.0, "Ge": 14.0}}, "ground_state": {"method": "r²SCAN", "program": "our DFT code", "energy_above_hull_meV_per_atom": 12, "magnetic_order": "none"}, "run_times": {"this_property": ["Our DFT code, r²SCAN single point with Bader charges (14 atoms, 400 k-points): 45 s on 4 vCPUs (AMD EPYC)."]}}